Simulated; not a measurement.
{"formula": "HgTeO3", "space_group": "P-1", "property": "Seebeck coefficient against doping and temperature", "of": {"carriers": "electrons"}, "method": {"name": "Boltzmann equation at a constant relaxation time, on HSE06's bands with spin–orbit coupling, as our own script fitted them to its levels and r²SCAN's", "program": "The DFT code and BoltzTraP2 26.3.1", "known_error": "In our only tests with gaps over 1 eV in r²SCAN, on three oxides and TiCoSb, whose gaps reach 2.2 eV, it fell short of all 14 measured coefficients, typically by a third."}, "notes": ["BoltzTraP2 interpolated the bands from 351 k-points that symmetry leaves distinct, and misses further points near the edges by about 1 meV.", "Each mass is that of one parabolic band with as many electrons and the same conductivity or Seebeck coefficient.", "The values without an axis are for grains of all orientations side by side. In so low a symmetry the axes are the conductivity's principal ones, which are found anew at each doping and temperature.", "While one sign of carrier conducts, the coefficient depends on how the relaxation time changes with energy, and not on its length. The second set of values has scattering in proportion to the density of states, which in doped crystals missed measurements by more, nearly always falling short, and sometimes had the wrong sign.", "The highest power factor is sought among the dopings of 10¹⁷ to 10²¹ per cm³ that give the coefficient the carriers' own sign, and leave the Fermi level within 0.5 eV of the gap.", "Doping only moves the Fermi level in the static crystal's bands, which is crude at 10²¹ per cm³. Phonon drag and polarons are left out, and whether the crystal can be so doped or so heated isn't calculated.", "The remaining notes are on the crystal's structure and ground state.", "The gap in r²SCAN is typically 20 to 30% too narrow, by our tests."], "caution": "The crystal's structure or ground state is in some doubt; see the notes after the results.", "structure": {"cell": {"a": 6.229, "b": 7.403, "c": 7.597, "alpha": 93.35, "beta": 114.26, "gamma": 92.45}, "sites": [["Hg", "2i", 0.0497, 0.2213, 0.3432], ["Hg", "2i", 0.4324, 0.5615, 0.7324], ["Te", "2i", 0.0046, 0.3474, 0.8238], ["Te", "2i", 0.471, 0.0226, 0.7413], ["O", "2i", 0.2009, 0.5097, 0.362], ["O", "2i", 0.2023, 0.5449, 0.9841], ["O", "2i", 0.2207, 0.3228, 0.6954], ["O", "2i", 0.2523, 0.9598, 0.4854], ["O", "2i", 0.2655, 0.9448, 0.8521], ["O", "2i", 0.3652, 0.1966, 0.2215]], "relaxed_in": "r²SCAN", "starting_structure": "a calculated one from the Materials Project"}, "values": {"net_doping_per_cm3": [1e+18, 1e+19, 1e+20, 1e+21], "seebeck_coefficient_microvolt_per_K": {"300 K": [-560, -363, -182, -54], "600 K": [-660, -462, -268, -98], "900 K": [-708, -510, -314, -128]}, "seebeck_coefficient_with_scattering_by_density_of_states_microvolt_per_K": {"300 K": [-488, -292, -112, -23], "600 K": [-588, -391, -200, -62], "900 K": [-651, -453, -259, -97]}, "seebeck_coefficient_by_axis_microvolt_per_K": {"best conducting": {"300 K": [-568, -371, -189, -56], "600 K": [-666, -468, -275, -106], "900 K": [-717, -518, -322, -138]}, "second": {"300 K": [-558, -361, -179, -49], "600 K": [-652, -454, -260, -86], "900 K": [-696, -498, -301, -114]}, "third": {"300 K": [-545, -349, -168, -60], "600 K": [-657, -460, -268, -100], "900 K": [-709, -510, -314, -125]}}, "conductivity_over_relaxation_time_1e18_per_ohm_m_s": {"300 K": [0.029, 0.28, 2.7, 19], "600 K": [0.023, 0.23, 2.2, 17], "900 K": [0.019, 0.19, 1.8, 15]}, "conductivity_over_relaxation_time_by_axis_1e18_per_ohm_m_s": {"best conducting": {"300 K": [0.038, 0.38, 3.7, 28], "600 K": [0.032, 0.32, 3.1, 25], "900 K": [0.027, 0.27, 2.6, 23]}, "second": {"300 K": [0.032, 0.32, 3.0, 20], "600 K": [0.025, 0.24, 2.3, 17], "900 K": [0.019, 0.19, 1.9, 14]}, "third": {"300 K": [0.016, 0.16, 1.4, 8.7], "600 K": [0.012, 0.12, 1.1, 8.2], "900 K": [0.0096, 0.096, 0.93, 7.4]}}, "fermi_level_above_the_conduction_band_bottom_eV": {"300 K": [-0.1, -0.04, 0.03, 0.16], "600 K": [-0.27, -0.15, -0.02, 0.15], "900 K": [-0.46, -0.28, -0.1, 0.12]}, "conductivity_mass_in_electron_masses": {"300 K": [0.98, 0.99, 1.0, 1.5], "600 K": [1.2, 1.2, 1.3, 1.7], "900 K": [1.5, 1.5, 1.6, 1.9]}, "seebeck_mass_in_electron_masses": {"300 K": [1.7, 1.7, 1.8, 1.8], "600 K": [1.8, 1.8, 1.8, 1.8], "900 K": [1.8, 1.8, 1.8, 1.6]}, "highest_power_factor_over_relaxation_time_1e10_W_per_m_K2_s": {"300 K": 9.7, "600 K": 21, "900 K": 27}, "doping_at_that_power_factor_per_cm3": {"300 K": 2e+20, "600 K": 4e+20, "900 K": 5e+20}, "seebeck_coefficient_at_that_power_factor_microvolt_per_K": {"300 K": -131, "600 K": -164, "900 K": -178}, "gap_of_these_bands_eV": 3.53}, "ground_state": {"method": "r²SCAN", "program": "dft", "energy_above_hull_meV_per_atom": 12, "magnetic_order": "none"}, "notes_on_the_results": {"notes": ["The bands are r²SCAN's, corrected by a fit to HSE06's own levels at 37 k-points. Near the edges the fit misses a point that is left out of it by about 8 meV, on average.", "The bands have a gap of 3.53 eV, against a gap of 2.60 eV in r²SCAN with spin–orbit coupling.", "Within 0.3 eV of their bottom, the conduction bands have minima at a point near k = (−0.19, 0.37, 0.07) (2 valleys). Here k is in the reciprocal axes of the conventional cell. Valleys with a barrier of under 15 meV between them count as one.", "The remaining notes are on the crystal's structure and ground state.", "Only estimates put some other structures of this formula higher, so one may still be lower. They rest partly on a stored DFT result in the DFT code's r²SCAN+rVV10, shifted by a fit to the scale of the DFT code's r²SCAN, and partly on a structure that a learned potential relaxed, and DFT didn't."]}, "run_times": {"this_property": ["r²SCAN+SOC single point with band energies, 9 runs (20 atoms, 36 k-points): from 27 s (bands at 7 k-points) to 87 s (bands at 61 k-points) on 16 vCPUs, summing to 7.6 min.", "Gaussian-process model of a hybrid's correction to the bands, 3 runs: 3 s each on 4 vCPUs, summing to 9 s.", "HSE06+SOC single point with band energies, 4 runs (20 atoms, 12 k-points, light settings): from 40 s (bands at 6 k-points) to 2.0 min (bands at 9 k-points) on 32 vCPUs, summing to 4.5 min.", "BoltzTraP2, band interpolation and Boltzmann transport (20 atoms, 14 bands, 351 irreducible k-points): 7 s on 4 vCPUs (AMD EPYC).", "BoltzTraP2, band interpolation and search for valleys (20 atoms, 14 bands, 351 irreducible k-points): 4 s on 4 vCPUs (AMD EPYC).", "Together these used 4.5 vCPU-hours."]}}